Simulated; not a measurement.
{"formula": "Na2O2·8H2O", "space_group": "C2/c", "property": "Bader charges", "method": {"name": "r²SCAN+rVV10, with Bader's analysis of the density", "program": "our DFT code", "known_error": "In our tests on over 100 crystals, our DFT code's and VASP's mean charges of an element differed by 0.01 e in the median, and by about 0.3 e at most, in perchlorates, where our DFT code's match a calculation with all the electrons."}, "notes": ["Sites are numbered by element in the order of the structure's list, and are given only where an element's atoms differ by 0.05 e or more.", "A Bader charge is not an oxidation state: in a salt it's usually smaller, and in an alloy it also counts how the atoms share the space.", "Our own script averages the atoms' charges, and gives any maximum of the density on a bond between two like atoms of a non-metal or metalloid to those atoms.", "The remaining notes are on the crystal's structure and ground state.", "The gap in r²SCAN+rVV10 is typically 20 to 30% too narrow, by our tests."], "values": {"mean_charges_e": {"Na": 0.89, "O": -1.17, "H": 0.62}, "charges_of_unlike_sites_e": {"O1": -0.72, "O2": -1.28, "O3": -1.31, "O4": -1.26, "O5": -1.29, "H1": 0.64, "H2": 0.63, "H3": 0.61, "H4": 0.64, "H5": 0.63, "H6": 0.58, "H7": 0.63, "H8": 0.62}, "mean_basin_volumes_Å3": {"Na": 8.3, "O": 17.4, "H": 1.8}}, "structure": {"cell": {"a": 14.143, "b": 6.391, "c": 11.007, "beta": 118.22}, "sites": [["Na", "8f", 0.2014, 0.0057, 0.432], ["O", "8f", 0.0192, 0.4772, 0.6983], ["O", "8f", 0.0419, 0.1622, 0.4164], ["O", "8f", 0.1118, 0.1264, 0.7043], ["O", "8f", 0.1449, 0.3035, 0.014], ["O", "8f", 0.2128, 0.3403, 0.3438], ["H", "8f", 0.0215, 0.3075, 0.3754], ["H", "8f", 0.0542, 0.0202, 0.6655], ["H", "8f", 0.0688, 0.174, 0.5157], ["H", "8f", 0.0766, 0.2616, 0.7087], ["H", "8f", 0.081, 0.3689, 0.9347], ["H", "8f", 0.1195, 0.2585, 0.0771], ["H", "8f", 0.1441, 0.4135, 0.2855], ["H", "8f", 0.2375, 0.1308, 0.6923]], "relaxed_in": "r²SCAN+rVV10", "starting_structure": "a calculated one from the Materials Project"}, "ground_state": {"method": "r²SCAN+rVV10", "program": "our DFT code", "energy_above_hull_meV_per_atom": 16, "magnetic_order": "none"}, "run_times": {"this_property": ["Our DFT code, r²SCAN+rVV10 single point with Bader charges (56 atoms, 100 k-points): 21 s on 16 vCPUs (AMD EPYC)."]}}